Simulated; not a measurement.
{"formula": "NaPr3Ge4O13", "space_group": "P-1", "property": "relaxed structure and formation energy", "method": {"name": "r²SCAN", "program": "our DFT code", "known_error": "On compounds of trivalent lanthanides with 4f in the core in our tests, it missed measured volumes by 1.5% and five formation enthalpies by 0.1 eV per atom on average. Its competing phases and elements may have used any of our builds. Put on one zero, their energies agreed within 0.13 meV per atom in nine of ten, but about one magnetic run in fifty ended in another state."}, "notes": ["A learned potential took the relaxation's first steps, and DFT finished it. No distortion of lower symmetry was looked for, except any that an order of spins or orbitals brings, so the crystal may be unstable against one.", "The hull is built from a list of measured and predicted phases of these elements, in the same method. Most of those were relaxed by a learned potential and then loosely by DFT, which in a few left the potential's cell as it was.", "A label such as Pr1 counts that element's sites, in the structure's order.", "The formation energy is relative to bcc Na, double hcp Pr, diamond Ge and O₂ molecules.", "Our list of phases has no other structure of this formula, so none was compared.", "Pr is calculated as trivalent, with its 4f electrons held in the core, so their moment and levels are left out. Its PAW file is pslibrary's, regenerated with an added f projector that was set by agreement with VASP.", "Holding 4f in the core leaves false steps in formation energy from one lanthanide to the next. In our tests against measurement, and relative to La₂O₃, the sesquioxides in plain r²SCAN are bound too weakly by 0.4 eV for each Pr, 0.25 for Nd and 0.1 for Sm, and too strongly by up to 0.1 for Tb to Er and 0.2 for Tm. Gd's and Lu's, with 4f in the valence, are 0.15 and 0.2 too weak on that scale. The steps are smaller in alloys. The energy above the hull mostly cancels these steps. A frozen 4f shell overstates the lanthanides' contraction. In our r²SCAN tests against measured cells, insulators' volumes were typically 2% too large with Pr or Nd and 1 to 2% too small with Dy to Tm, against 0.5% too large with Y, La or Lu. Pr's filled 4f level can really lie above the anions' bands, and narrow the gap greatly. Pr₂O₃'s measured optical gap is 3.9 eV (quoted by Boust et al., arXiv:2110.00400), while in our test HSE06 gave 5.3 with Pr's 4f shell frozen.", "The gap in r²SCAN is usually too narrow, unless a real 4f level lies inside it."], "structure": {"cell": {"a": 6.884, "b": 7.122, "c": 11.959, "alpha": 102.26, "beta": 98.69, "gamma": 91.27}, "sites": [["Na", "2i", 0.1243, 0.3089, 0.3489], ["Pr", "2i", 0.0495, 0.8254, 0.3539], ["Pr", "2i", 0.2784, 0.5881, 0.8649], ["Pr", "2i", 0.4465, 0.9609, 0.1666], ["Ge", "2i", 0.1158, 0.1022, 0.8997], ["Ge", "2i", 0.2251, 0.4376, 0.1226], ["Ge", "2i", 0.3091, 0.6558, 0.5951], ["Ge", "2i", 0.4059, 0.2231, 0.5656], ["O", "2i", 0.0506, 0.2912, 0.0097], ["O", "2i", 0.0644, 0.5133, 0.2201], ["O", "2i", 0.1019, 0.9898, 0.1929], ["O", "2i", 0.1499, 0.6139, 0.4678], ["O", "2i", 0.1892, 0.0809, 0.5179], ["O", "2i", 0.2464, 0.2262, 0.8178], ["O", "2i", 0.2453, 0.808, 0.7158], ["O", "2i", 0.2868, 0.9518, 0.9553], ["O", "2i", 0.322, 0.4375, 0.6491], ["O", "2i", 0.3563, 0.609, 0.0726], ["O", "2i", 0.4081, 0.8537, 0.3446], ["O", "2i", 0.408, 0.2938, 0.1676], ["O", "2i", 0.4543, 0.2829, 0.4345]], "relaxed_in": "r²SCAN", "before_relaxation": {"source": "a calculated one from the Materials Project", "space_group": "P-1", "cell": {"a": 6.948, "b": 7.201, "c": 12.045, "alpha": 102.29, "beta": 98.58, "gamma": 91.61}, "sites": [["Na", "2i", 0.1228, 0.3066, 0.3488], ["Pr", "2i", 0.0533, 0.8243, 0.3545], ["Pr", "2i", 0.2745, 0.5878, 0.8648], ["Pr", "2i", 0.4463, 0.9627, 0.1651], ["Ge", "2i", 0.1155, 0.1007, 0.8979], ["Ge", "2i", 0.2287, 0.4395, 0.1205], ["Ge", "2i", 0.3098, 0.6557, 0.5951], ["Ge", "2i", 0.4057, 0.2223, 0.5673], ["O", "2i", 0.0518, 0.2931, 0.0075], ["O", "2i", 0.0687, 0.5134, 0.2197], ["O", "2i", 0.1044, 0.989, 0.1949], ["O", "2i", 0.1483, 0.6153, 0.4684], ["O", "2i", 0.1872, 0.0817, 0.5187], ["O", "2i", 0.2467, 0.223, 0.8149], ["O", "2i", 0.2491, 0.8053, 0.7177], ["O", "2i", 0.2835, 0.9486, 0.9544], ["O", "2i", 0.3251, 0.4389, 0.6508], ["O", "2i", 0.3564, 0.6146, 0.071], ["O", "2i", 0.4076, 0.8525, 0.3424], ["O", "2i", 0.4112, 0.2917, 0.1593], ["O", "2i", 0.4531, 0.281, 0.4347]]}}, "values": {"formation_energy_eV_per_atom": -2.578, "energy_above_hull_meV_per_atom": 0, "band_gap_eV": 4.16, "gap_is_direct": false, "least_direct_gap_eV": 4.18, "density_g_per_cm3": 5.55, "volume_Å3_per_atom": 13.46, "magnetic_order_without_4f_moments": "none", "dimensions_of_bonding": 3, "is_polar": false, "nearest_neighbours_Å": {"Ge–O": 1.7, "Pr–O": 2.29, "Na–O": 2.32}, "neighbours": {"Na": "8 O at 2.32 to 3.12 Å [2 more O at 3.56 to 3.60 Å]", "Pr1": "7 O at 2.29 to 2.62 Å [1 more O at 3.13 Å]", "Pr2": "9 O at 2.41 to 2.98 Å [1 more O at 3.49 Å]", "Pr3": "8 O at 2.39 to 2.67 Å [1 more O at 3.51 Å]", "Ge1, Ge2, Ge3 and Ge4": "4 O at 1.70 to 1.80 Å [GeO₄ tetrahedron, angles 98 to 122°]", "O1 and O9": "2 Ge at 1.79 to 1.80 Å (120 to 124° apart) and 1 Pr at 2.64 to 2.95 Å", "O2, O3 and O7": "1 Ge at 1.73 to 1.75 Å, 1 Na at 2.33 to 2.61 Å and 2 Pr at 2.45 to 2.67 Å", "O4": "1 Ge at 1.70 Å, 1 Pr at 2.29 Å and 2 Na at 2.32 and 3.08 Å", "O5 and O12": "1 Ge at 1.73 to 1.74 Å, 2 Pr at 2.39 to 2.43 Å and 1 Na at 2.84 to 3.12 Å", "O6 and O8": "1 Ge at 1.76 to 1.77 Å and 3 Pr at 2.52 to 2.65 Å", "O10": "1 Ge at 1.76 Å and 3 Pr (1 at 2.43, 1 at 2.54 and 1 at 2.98 Å)", "O11": "1 Ge at 1.72 Å and 2 Pr at 2.46 and 2.49 Å", "O13": "2 Ge at 1.78 and 1.79 Å (125° apart) and 1 Na at 2.37 Å"}, "shortest_distances_of_other_pairs_Å": {"Ge–Ge": 3.12, "Na–Ge": 3.16, "Pr–Ge": 3.23, "Na–Pr": 3.49, "Pr–Pr": 3.81}, "lowest_mixture_of_other_formulas": [{"formula": "Pr2Ge2O7", "space_group": "P1", "share_of_atoms": 0.786, "formation_energy_eV_per_atom": -2.751, "structure_is_by_analogy": true}, {"formula": "Na4Ge9O20", "space_group": "I4_1/a", "share_of_atoms": 0.112, "formation_energy_eV_per_atom": -1.894, "structure_is_from": "the Materials Project"}, {"formula": "Na2GeO3", "space_group": "Cmc2_1", "share_of_atoms": 0.102, "formation_energy_eV_per_atom": -1.948, "structure_is_from": "the Materials Project"}], "energy_above_that_mixture_meV_per_atom": -5}, "notes_on_the_results": {"notes": ["Through its 8 O, Na shares edges with 1 Na, 5 Pr and 3 Ge, and corners with 2 Pr and 3 Ge. Through its 7 O, Pr1 shares edges with 3 Na, 3 Pr and 1 Ge, and corners with 1 Pr and 5 Ge. Through its 9 O, Pr2 shares a face with 1 Pr, edges with 1 Na, 4 Pr and 3 Ge, and corners with 1 Na and 5 Ge. Through its 8 O, Pr3 shares a face with 1 Pr, edges with 1 Na, 4 Pr and 1 Ge, and corners with 1 Na, 1 Pr and 6 Ge. Through its 4 O, each Ge shares edges with 0 to 1 Na and 0 to 2 Pr, and corners with 0 to 2 Na, 2 to 5 Pr and 1 to 2 Ge (Ge–O–Ge 120 to 125°).", "The relaxed crystal is itself among the listed phases, one from the Materials Project, and the Materials Project or the COD lists a sample in its space group.", "No moments survive from a start with parallel spins.", "The band gap is indirect, from a point near k = (0.18, −0.34, 0.05) to Γ. The least direct gap lies at Γ. Here k is in the reciprocal axes of the conventional cell."]}, "run_times": {"relaxation_and_ground_state": ["The learned potential PET-OMat, first guess at the structure, which DFT may not use (42 atoms): 11 s on 4 vCPUs (Intel Xeon).", "Our DFT code, r²SCAN single point, 2 runs (42 atoms): 16 s (18 k-points, spin-polarised) and 30 s (90 k-points) on 16 vCPUs (AMD EPYC).", "Our DFT code, r²SCAN relaxation (42 atoms, 18 k-points, 9 steps): 29 s on 16 vCPUs (AMD EPYC).", "Our DFT code, r²SCAN single point with band energies, 2 runs (42 atoms, 18 k-points): 20 s (bands at 23 k-points) and 46 s (bands at 95 k-points) on 16 vCPUs (AMD EPYC).", "Together these used 38 vCPU-minutes."]}}